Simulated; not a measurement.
{"formula": "BaSrMnS3", "space_group": "Pnma", "property": "Bader charges", "method": {"name": "r²SCAN+rVV10, with Bader's analysis of the density", "program": "our DFT code", "known_error": "In our tests on over 100 crystals, our DFT code's and VASP's mean charges of an element differed by 0.01 e in the median, and by about 0.3 e at most, in perchlorates, where our DFT code's match a calculation with all the electrons."}, "notes": ["Sites are numbered by element in the order of the structure's list, and are given only where an element's atoms differ by 0.05 e or more.", "A Bader charge is not an oxidation state: in a salt it's usually smaller, and in an alloy it also counts how the atoms share the space.", "Our own script averages the atoms' charges, and gives any maximum of the density on a bond between two like atoms of a non-metal or metalloid to those atoms.", "The remaining notes are on the crystal's structure and ground state.", "Without a U, the gap in r²SCAN+rVV10 of a compound with moments on an open d shell can be several times too narrow.", "r²SCAN+rVV10 can choose the wrong magnetic order, or give one to a crystal that really has none."], "structure": {"cell": {"a": 8.631, "b": 4.132, "c": 17.022}, "sites": [["Ba", "4c", 0.2377, 0.25, 0.0423], ["Sr", "4c", 0.0787, 0.25, 0.782], ["Mn", "4c", 0.1274, 0.25, 0.3647], ["S", "4c", 0.0016, 0.25, 0.6025], ["S", "4c", 0.1826, 0.25, 0.228], ["S", "4c", 0.3791, 0.25, 0.4199]], "relaxed_in": "r²SCAN+rVV10", "starting_structure": "a calculated one from the Open Quantum Materials Database"}, "values": {"mean_charges_e": {"Ba": 1.47, "Sr": 1.54, "Mn": 1.12, "S": -1.37}, "charges_of_unlike_sites_e": {"S1": -1.34, "S2": -1.41, "S3": -1.38}, "mean_basin_volumes_Å3": {"Ba": 26.5, "Sr": 18.8, "Mn": 13.3, "S": 31.1}}, "ground_state": {"method": "r²SCAN+rVV10", "program": "our DFT code", "energy_above_hull_meV_per_atom": 12, "magnetic_order": "antiferromagnetic"}, "run_times": {"this_property": ["Our DFT code, r²SCAN+rVV10 single point with Bader charges (48 atoms, 48 k-points, spin-polarised): 2.2 min on 16 vCPUs (AMD EPYC)."]}}